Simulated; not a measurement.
{"material": "amorphous In₀.₈Si₀.₂O₁.₆ on GaN", "family": "amorphous insulators on GaN and silicon carbide", "design": {"channel": "GaN", "host": "In", "guest": "Si", "share": 0.2, "nitrogen": 0}, "what": "one periodic stack of amorphous In₀.₈Si₀.₂O₁.₆ and GaN(0001), with two interfaces", "formula": "Ga120In36H18N120O81Si9", "method": "Quenched from the melt with the learned potential PET-MAD, and partly relaxed in r²SCAN with the channel's inner planes held. The barriers use this stack's line-up, HSE06 edges for the channel, and dielectric-dependent PBE0 edges for the vibrating glass. The channel is two mirrored halves, whose backs are capped with hydrogen and face each other across a gap.", "check_against_measurements": {"summary": "Barriers for holes were compared with 18 photoemission values from three groups, mostly of simple oxides on GaN. A change of insulator within one group's values was 0.63 eV off, against 1.03 eV for predicting no change, but among the metal oxides alone it was hardly better than predicting no change. Barriers for electrons failed the same check (1.6 eV off, no better than no change), and oxynitrides, the interface's own dipole and the other properties are unchecked.", "properties": {"barrier for holes": {"bar": "missed, with an error in a change of 0.63 eV, where 0.5 was allowed and predicting no change gives 1.03", "least_change_taken_as_resolved": "0.65 eV"}}, "failed": {"barrier for electrons": "an error in a change of 1.63 eV, against a bar of 0.50 and 1.60 for predicting no change"}}, "known_limit": "Against 12 measured cases on GaN and SiC, ten of this method's conduction edges were within about 0.8 eV, as often high as low. MgO's was about 3 eV too low, and that of an oxide of Al and Ti 1.5 eV too high. So a change in the barrier for electrons between insulators was no better than predicting none.", "caveats": ["By our own rule, a cell is partly crystallised if its cations' strongest Bragg peak is over half a perfect crystal's. Glassy ones have 0.15 to 0.4 of it, and some lie between.", "The hybrid's gaps of these glasses can miss those of real films by about 2 eV either way. Silica's is 9.9 eV against a measured 8.9 (Afanas'ev and Stesmans, 2000), and MgO's barriers on GaN are 2.3 eV for holes and 0.1 for electrons, against a measured 1.2 and 2.8 (Supardan and colleagues, 2019)."], "quench_ps": 13.8, "partly_crystallised": false, "strongest_bragg_peak_of_the_cations": 0.248, "barriers_ev": {"electrons": -1.048, "holes": 1.392}, "r2scan_gap_at_one_k_point_ev": 1.59, "largest_force_left_ev_angstrom": 0.057, "structure_from_learned_potential": {"lattice_angstrom": [[9.567, 5.524, 0.0], [-9.567, 5.524, 0.0], [0.0, 0.0, 47.451]], "sites_fractional": [["Ga", 0.0021, 0.5028, 0.5873], ["Ga", 0.1684, 0.8339, 0.5923], ["Ga", 0.0004, 0.0031, 0.5915], ["Ga", 0.1626, 0.3335, 0.5918], ["Ga", 0.3349, 0.6673, 0.5913], ["Ga", 0.3377, 0.1662, 0.5933], ["Ga", 0.4974, 0.5001, 0.5896], ["Ga", 0.6685, 0.8377, 0.591], ["Ga", 0.5004, 0.001, 0.5921], ["Ga", 0.6665, 0.336, 0.5921], ["Ga", 0.8287, 0.6672, 0.5919], ["Ga", 0.8346, 0.1701, 0.5911], ["N", 0.1709, 0.6716, 0.5768], ["N", 0.3336, 0.0003, 0.5783], ["N", 0.1694, 0.1657, 0.5788], ["N", 0.3301, 0.4993, 0.5772], ["N", 0.5021, 0.8355, 0.5779], ["N", 0.5002, 0.3332, 0.5776], ["N", 0.6646, 0.6695, 0.5777], ["N", 0.8352, 0.0028, 0.5774], ["N", 0.6674, 0.1691, 0.5783], ["N", 0.8314, 0.503, 0.5776], ["N", 0.9991, 0.8343, 0.5791], ["N", 0.9982, 0.3318, 0.5764], ["Ga", 0.1682, 0.6683, 0.5363], ["Ga", 0.3333, 0.0003, 0.5373], ["Ga", 0.1676, 0.1665, 0.5374], ["Ga", 0.3323, 0.4998, 0.5366], ["Ga", 0.5002, 0.8337, 0.5369], ["Ga", 0.4998, 0.3325, 0.5368], ["Ga", 0.6665, 0.6673, 0.5366], ["Ga", 0.8338, 0.0005, 0.5366], ["Ga", 0.6668, 0.167, 0.5371], ["Ga", 0.832, 0.5001, 0.5366], ["Ga", 0.0002, 0.8335, 0.5374], ["Ga", 0.9999, 0.3321, 0.536], ["N", 0.0, 0.5, 0.5231], ["N", 0.1667, 0.8333, 0.5231], ["N", 0.0, 0.0, 0.5231], ["N", 0.1667, 0.3333, 0.5231], ["N", 0.3333, 0.6667, 0.5231], ["N", 0.3333, 0.1667, 0.5231], ["N", 0.5, 0.5, 0.5231], ["N", 0.6667, 0.8333, 0.5231], ["N", 0.5, 0.0, 0.5231], ["N", 0.6667, 0.3333, 0.5231], ["N", 0.8333, 0.6667, 0.5231], ["N", 0.8333, 0.1667, 0.5231], ["Ga", 0.0, 0.5, 0.4818], ["Ga", 0.1667, 0.8333, 0.4818], ["Ga", 0.0, 0.0, 0.4818], ["Ga", 0.1667, 0.3333, 0.4818], ["Ga", 0.3333, 0.6667, 0.4818], ["Ga", 0.3333, 0.1667, 0.4818], ["Ga", 0.5, 0.5, 0.4818], ["Ga", 0.6667, 0.8333, 0.4818], ["Ga", 0.5, 0.0, 0.4818], ["Ga", 0.6667, 0.3333, 0.4818], ["Ga", 0.8333, 0.6667, 0.4818], ["Ga", 0.8333, 0.1667, 0.4818], ["N", 0.1667, 0.6667, 0.4683], ["N", 0.3333, 1.0, 0.4683], ["N", 0.1667, 0.1667, 0.4683], ["N", 0.3333, 0.5, 0.4683], ["N", 0.5, 0.8333, 0.4683], ["N", 0.5, 0.3333, 0.4683], ["N", 0.6667, 0.6667, 0.4683], ["N", 0.8333, 1.0, 0.4683], ["N", 0.6667, 0.1667, 0.4683], ["N", 0.8333, 0.5, 0.4683], ["N", 0.0, 0.8333, 0.4683], ["N", 1.0, 0.3333, 0.4683], ["Ga", 0.1667, 0.6667, 0.4271], ["Ga", 0.3333, 1.0, 0.4271], ["Ga", 0.1667, 0.1667, 0.4271], ["Ga", 0.3333, 0.5, 0.4271], ["Ga", 0.5, 0.8333, 0.4271], ["Ga", 0.5, 0.3333, 0.4271], ["Ga", 0.6667, 0.6667, 0.4271], ["Ga", 0.8333, 1.0, 0.4271], ["Ga", 0.6667, 0.1667, 0.4271], ["Ga", 0.8333, 0.5, 0.4271], ["Ga", 0.0, 0.8333, 0.4271], ["Ga", 1.0, 0.3333, 0.4271], ["N", 0.0, 0.5, 0.4136], ["N", 0.1667, 0.8333, 0.4136], ["N", 0.0, 0.0, 0.4136], ["N", 0.1667, 0.3333, 0.4136], ["N", 0.3333, 0.6667, 0.4136], ["N", 0.3333, 0.1667, 0.4136], ["N", 0.5, 0.5, 0.4136], ["N", 0.6667, 0.8333, 0.4136], ["N", 0.5, 0.0, 0.4136], ["N", 0.6667, 0.3333, 0.4136], ["N", 0.8333, 0.6667, 0.4136], ["N", 0.8333, 0.1667, 0.4136], ["Ga", 0.0, 0.5, 0.3724], ["Ga", 0.1667, 0.8333, 0.3724], ["Ga", 0.0, 0.0, 0.3724], ["Ga", 0.1667, 0.3333, 0.3724], ["Ga", 0.3333, 0.6667, 0.3724], ["Ga", 0.3333, 0.1667, 0.3724], ["Ga", 0.5, 0.5, 0.3724], ["Ga", 0.6667, 0.8333, 0.3724], ["Ga", 0.5, 0.0, 0.3724], ["Ga", 0.6667, 0.3333, 0.3724], ["Ga", 0.8333, 0.6667, 0.3724], ["Ga", 0.8333, 0.1667, 0.3724], ["N", 0.1667, 0.6667, 0.3589], ["N", 0.3333, 1.0, 0.3589], ["N", 0.1667, 0.1667, 0.3589], ["N", 0.3333, 0.5, 0.3589], ["N", 0.5, 0.8333, 0.3589], ["N", 0.5, 0.3333, 0.3589], ["N", 0.6667, 0.6667, 0.3589], ["N", 0.8333, 1.0, 0.3589], ["N", 0.6667, 0.1667, 0.3589], ["N", 0.8333, 0.5, 0.3589], ["N", 0.0, 0.8333, 0.3589], ["N", 1.0, 0.3333, 0.3589], ["H", 0.3333, 1.0, 0.3374], ["H", 0.1667, 0.1667, 0.3374], ["H", 0.3333, 0.5, 0.3374], ["H", 0.5, 0.8333, 0.3374], ["H", 0.6667, 0.6667, 0.3374], ["H", 0.6667, 0.1667, 0.3374], ["H", 0.8333, 0.5, 0.3374], ["H", 0.0, 0.8333, 0.3374], ["H", 1.0, 0.3333, 0.3374], ["Ga", 0.9976, 0.5006, 0.9993], ["Ga", 0.1646, 0.8314, 0.9976], ["Ga", 0.995, 0.9969, 0.9978], ["Ga", 0.1616, 0.3286, 0.0009], ["Ga", 0.331, 0.6619, 0.0015], ["Ga", 0.3363, 0.1648, 0.9986], ["Ga", 0.4996, 0.4968, 0.0005], ["Ga", 0.6646, 0.8281, 0.0021], ["Ga", 0.4934, 0.9937, 0.9985], ["Ga", 0.6683, 0.3318, 0.9998], ["Ga", 0.8316, 0.6623, 0.999], ["Ga", 0.8288, 0.1643, 0.0065], ["N", 0.1648, 0.6662, 0.0134], ["N", 0.3279, 0.9959, 0.0129], ["N", 0.1654, 0.1623, 0.0122], ["N", 0.3301, 0.4932, 0.0141], ["N", 0.4975, 0.8298, 0.0142], ["N", 0.5, 0.3291, 0.0137], ["N", 0.6674, 0.6621, 0.0142], ["N", 0.8325, 0.9989, 0.0142], ["N", 0.6601, 0.1592, 0.0142], ["N", 0.8335, 0.4986, 0.014], ["N", 0.9983, 0.8329, 0.0123], ["N", 0.9959, 0.3339, 0.0139], ["Ga", 0.1665, 0.6676, 0.0543], ["Ga", 0.3321, 0.9991, 0.0539], ["Ga", 0.1669, 0.1654, 0.0538], ["Ga", 0.3336, 0.4993, 0.0549], ["Ga", 0.4996, 0.8336, 0.0547], ["Ga", 0.4997, 0.3323, 0.0544], ["Ga", 0.6673, 0.6654, 0.0548], ["Ga", 0.8339, 0.9987, 0.0555], ["Ga", 0.6639, 0.1655, 0.0553], ["Ga", 0.8335, 0.5001, 0.0545], ["Ga", 0.0002, 0.8333, 0.0536], ["Ga", 0.0009, 0.3353, 0.0554], ["N", 0.0, 0.5, 0.0682], ["N", 0.1667, 0.8333, 0.0682], ["N", 0.0, 0.0, 0.0682], ["N", 0.1667, 0.3333, 0.0682], ["N", 0.3333, 0.6667, 0.0682], ["N", 0.3333, 0.1667, 0.0682], ["N", 0.5, 0.5, 0.0682], ["N", 0.6667, 0.8333, 0.0682], ["N", 0.5, 0.0, 0.0682], ["N", 0.6667, 0.3333, 0.0682], ["N", 0.8333, 0.6667, 0.0682], ["N", 0.8333, 0.1667, 0.0682], ["Ga", 0.0, 0.5, 0.1095], ["Ga", 0.1667, 0.8333, 0.1095], ["Ga", 0.0, 0.0, 0.1095], ["Ga", 0.1667, 0.3333, 0.1095], ["Ga", 0.3333, 0.6667, 0.1095], ["Ga", 0.3333, 0.1667, 0.1095], ["Ga", 0.5, 0.5, 0.1095], ["Ga", 0.6667, 0.8333, 0.1095], ["Ga", 0.5, 0.0, 0.1095], ["Ga", 0.6667, 0.3333, 0.1095], ["Ga", 0.8333, 0.6667, 0.1095], ["Ga", 0.8333, 0.1667, 0.1095], ["N", 0.1667, 0.6667, 0.123], ["N", 0.3333, 1.0, 0.123], ["N", 0.1667, 0.1667, 0.123], ["N", 0.3333, 0.5, 0.123], ["N", 0.5, 0.8333, 0.123], ["N", 0.5, 0.3333, 0.123], ["N", 0.6667, 0.6667, 0.123], ["N", 0.8333, 1.0, 0.123], ["N", 0.6667, 0.1667, 0.123], ["N", 0.8333, 0.5, 0.123], ["N", 0.0, 0.8333, 0.123], ["N", 1.0, 0.3333, 0.123], ["Ga", 0.1667, 0.6667, 0.1642], ["Ga", 0.3333, 1.0, 0.1642], ["Ga", 0.1667, 0.1667, 0.1642], ["Ga", 0.3333, 0.5, 0.1642], ["Ga", 0.5, 0.8333, 0.1642], ["Ga", 0.5, 0.3333, 0.1642], ["Ga", 0.6667, 0.6667, 0.1642], ["Ga", 0.8333, 1.0, 0.1642], ["Ga", 0.6667, 0.1667, 0.1642], ["Ga", 0.8333, 0.5, 0.1642], ["Ga", 0.0, 0.8333, 0.1642], ["Ga", 1.0, 0.3333, 0.1642], ["N", 0.0, 0.5, 0.1777], ["N", 0.1667, 0.8333, 0.1777], ["N", 0.0, 0.0, 0.1777], ["N", 0.1667, 0.3333, 0.1777], ["N", 0.3333, 0.6667, 0.1777], ["N", 0.3333, 0.1667, 0.1777], ["N", 0.5, 0.5, 0.1777], ["N", 0.6667, 0.8333, 0.1777], ["N", 0.5, 0.0, 0.1777], ["N", 0.6667, 0.3333, 0.1777], ["N", 0.8333, 0.6667, 0.1777], ["N", 0.8333, 0.1667, 0.1777], ["Ga", 0.0, 0.5, 0.2189], ["Ga", 0.1667, 0.8333, 0.2189], ["Ga", 0.0, 0.0, 0.2189], ["Ga", 0.1667, 0.3333, 0.2189], ["Ga", 0.3333, 0.6667, 0.2189], ["Ga", 0.3333, 0.1667, 0.2189], ["Ga", 0.5, 0.5, 0.2189], ["Ga", 0.6667, 0.8333, 0.2189], ["Ga", 0.5, 0.0, 0.2189], ["Ga", 0.6667, 0.3333, 0.2189], ["Ga", 0.8333, 0.6667, 0.2189], ["Ga", 0.8333, 0.1667, 0.2189], ["N", 0.1667, 0.6667, 0.2324], ["N", 0.3333, 1.0, 0.2324], ["N", 0.1667, 0.1667, 0.2324], ["N", 0.3333, 0.5, 0.2324], ["N", 0.5, 0.8333, 0.2324], ["N", 0.5, 0.3333, 0.2324], ["N", 0.6667, 0.6667, 0.2324], ["N", 0.8333, 1.0, 0.2324], ["N", 0.6667, 0.1667, 0.2324], ["N", 0.8333, 0.5, 0.2324], ["N", 0.0, 0.8333, 0.2324], ["N", 1.0, 0.3333, 0.2324], ["H", 0.3333, 1.0, 0.2539], ["H", 0.1667, 0.1667, 0.2539], ["H", 0.3333, 0.5, 0.2539], ["H", 0.5, 0.8333, 0.2539], ["H", 0.6667, 0.6667, 0.2539], ["H", 0.6667, 0.1667, 0.2539], ["H", 0.8333, 0.5, 0.2539], ["H", 0.0, 0.8333, 0.2539], ["H", 1.0, 0.3333, 0.2539], ["In", 0.6856, 0.514, 0.7627], ["O", 0.4094, 0.8565, 0.7461], ["In", 0.477, 0.6326, 0.8767], ["O", 0.6878, 0.1232, 0.859], ["O", 0.6265, 0.9195, 0.7805], ["O", 0.9707, 0.6238, 0.6686], ["In", 0.3626, 0.9305, 0.7076], ["In", 0.9589, 0.5133, 0.7667], ["O", 0.2117, 0.9133, 0.7382], ["O", 0.1368, 0.8063, 0.9573], ["O", 0.8617, 0.6574, 0.961], ["O", 0.3594, 0.1762, 0.6325], ["O", 0.3033, 0.4564, 0.8616], ["O", 0.1152, 0.3086, 0.9631], ["O", 0.1022, 0.6975, 0.7906], ["In", 0.5468, 0.9849, 0.889], ["O", 0.5012, 0.4641, 0.7404], ["O", 0.4591, 0.1198, 0.7793], ["In", 0.765, 0.8279, 0.7042], ["O", 0.3975, 0.1285, 0.6944], ["O", 0.1398, 0.4979, 0.8983], ["In", 0.9936, 0.8198, 0.6517], ["O", 0.5234, 0.2025, 0.832], ["O", 0.3445, 0.6789, 0.6297], ["O", 0.4878, 0.8118, 0.8631], ["O", 0.7686, 0.2351, 0.8135], ["O", 0.5908, 0.78, 0.7325], ["In", 0.6333, 0.5821, 0.6577], ["Si", 0.6852, 0.2539, 0.8425], ["In", 0.6767, 0.1956, 0.7736], ["O", 0.4743, 0.1082, 0.9066], ["In", 0.1136, 0.2918, 0.7594], ["O", 0.5607, 0.0045, 0.6858], ["O", 0.3428, 0.1636, 0.9591], ["Si", 0.9942, 0.6563, 0.9466], ["In", 0.0591, 0.9603, 0.7357], ["O", 0.159, 0.8249, 0.6312], ["O", 0.7288, 0.2895, 0.6831], ["In", 0.8081, 0.8819, 0.9324], ["O", 0.4857, 0.4939, 0.628], ["O", 0.7045, 0.3185, 0.9636], ["O", 0.9642, 0.989, 0.6322], ["In", 0.539, 0.5387, 0.8182], ["Si", 0.834, 0.014, 0.6427], ["O", 0.5217, 0.6447, 0.9189], ["O", 0.501, 0.0015, 0.6305], ["O", 0.8706, 0.947, 0.7422], ["O", 0.6722, 0.9492, 0.9162], ["O", 0.6889, 0.8763, 0.6307], ["O", 0.0427, 0.5506, 0.7255], ["O", 0.311, 0.7562, 0.6839], ["In", 0.2815, 0.9534, 0.9237], ["O", 0.981, 0.6388, 0.9127], ["O", 0.0409, 0.0408, 0.8444], ["O", 0.0199, 0.4997, 0.6247], ["O", 0.841, 0.1546, 0.6306], ["In", 0.3111, 0.3242, 0.6476], ["O", 0.4632, 0.9727, 0.961], ["In", 0.7708, 0.1488, 0.7016], ["O", 0.0386, 0.1551, 0.7967], ["In", 0.1875, 0.4886, 0.9392], ["In", 0.1501, 0.6898, 0.8826], ["O", 0.9797, 0.8636, 0.6949], ["O", 0.9492, 0.7065, 0.8552], ["Si", 0.1501, 0.4356, 0.8669], ["O", 0.5203, 0.4844, 0.9632], ["O", 0.0135, 0.9083, 0.7948], ["In", 0.033, 0.9087, 0.8772], ["O", 0.5655, 0.7142, 0.6783], ["Si", 0.5707, 0.8984, 0.7485], ["O", 0.6183, 0.5894, 0.8574], ["O", 0.6624, 0.8162, 0.9645], ["O", 0.2318, 0.4663, 0.7241], ["O", 0.3367, 0.6435, 0.9634], ["O", 0.809, 0.679, 0.6306], ["O", 0.096, 0.4414, 0.782], ["O", 0.0669, 0.4402, 0.6775], ["O", 0.9711, 0.2804, 0.7244], ["O", 0.1466, 0.314, 0.6295], ["O", 0.7159, 0.6763, 0.7936], ["In", 0.2294, 0.6152, 0.8084], ["O", 0.0231, 0.5321, 0.96], ["In", 0.4428, 0.5809, 0.7121], ["Si", 0.4867, 0.4913, 0.9306], ["O", 0.1968, 0.1792, 0.7409], ["In", 0.4967, 0.8383, 0.6557], ["In", 0.5507, 0.2589, 0.9362], ["O", 0.8094, 0.4952, 0.797], ["In", 0.3895, 0.2747, 0.7194], ["O", 0.7481, 0.365, 0.7481], ["In", 0.175, 0.1819, 0.9405], ["In", 0.8828, 0.1385, 0.8368], ["In", 0.167, 0.6439, 0.6527], ["In", 0.7722, 0.5745, 0.8822], ["O", 0.8254, 0.0133, 0.6776], ["O", 0.6753, 0.3419, 0.6311], ["O", 0.9795, 0.0122, 0.9596], ["O", 0.7494, 0.3939, 0.8604], ["In", 0.8685, 0.4034, 0.6531], ["O", 0.8404, 0.7894, 0.8985], ["O", 0.8904, 0.6739, 0.7491], ["Si", 0.095, 0.059, 0.8125], ["O", 0.5859, 0.4429, 0.9133], ["O", 0.2122, 0.8925, 0.8792], ["O", 0.4847, 0.362, 0.7956], ["Si", 0.081, 0.4389, 0.711], ["In", 0.9248, 0.694, 0.8124], ["In", 0.8064, 0.8886, 0.7841], ["O", 0.3442, 0.8022, 0.9117], ["O", 0.1379, 0.558, 0.8482], ["In", 0.5307, 0.1652, 0.6573], ["O", 0.7641, 0.9354, 0.825], ["O", 0.4293, 0.6372, 0.8104], ["In", 0.4962, 0.8183, 0.942], ["O", 0.7245, 0.6183, 0.6969], ["O", 0.6702, 0.0648, 0.7395], ["O", 0.4143, 0.4076, 0.6848], ["O", 0.3182, 0.3914, 0.9246], ["O", 0.1449, 0.0346, 0.9124], ["In", 0.5452, 0.8557, 0.8218], ["Si", 0.4319, 0.2028, 0.8053], ["In", 0.9191, 0.6372, 0.7087], ["O", 0.2629, 0.1151, 0.8101], ["O", 0.0221, 0.2833, 0.8621], ["O", 0.3569, 0.8418, 0.8113], ["In", 0.2837, 0.8913, 0.7767]]}, "structure_after_r2scan": {"lattice_angstrom": [[9.567, 5.524, 0.0], [-9.567, 5.524, 0.0], [0.0, 0.0, 47.451]], "sites_fractional": [["Ga", 0.004, 0.5039, 0.5869], ["Ga", 0.17, 0.8349, 0.5917], ["Ga", 0.0019, 0.0046, 0.5913], ["Ga", 0.1642, 0.3344, 0.5915], ["Ga", 0.3363, 0.6686, 0.5911], ["Ga", 0.3394, 0.1672, 0.5932], ["Ga", 0.4985, 0.5008, 0.5892], ["Ga", 0.6702, 0.8396, 0.5909], ["Ga", 0.5018, 0.0018, 0.5924], ["Ga", 0.668, 0.3374, 0.5922], ["Ga", 0.8299, 0.6684, 0.5913], ["Ga", 0.836, 0.1714, 0.5907], ["N", 0.1725, 0.6727, 0.5766], ["N", 0.3358, 0.0015, 0.5783], ["N", 0.1711, 0.1667, 0.5787], ["N", 0.3313, 0.5005, 0.5772], ["N", 0.5037, 0.8372, 0.5779], ["N", 0.502, 0.3341, 0.5776], ["N", 0.6656, 0.671, 0.5776], ["N", 0.8369, 0.0045, 0.5774], ["N", 0.6684, 0.17, 0.5785], ["N", 0.833, 0.504, 0.5776], ["N", 0.0006, 0.8358, 0.5789], ["N", 0.9997, 0.3327, 0.5762], ["Ga", 0.1685, 0.6685, 0.5361], ["Ga", 0.3339, 0.0006, 0.5372], ["Ga", 0.1679, 0.1667, 0.5373], ["Ga", 0.3324, 0.5, 0.5365], ["Ga", 0.5004, 0.8341, 0.5369], ["Ga", 0.5, 0.3326, 0.5367], ["Ga", 0.6665, 0.6675, 0.5365], ["Ga", 0.834, 0.0007, 0.5364], ["Ga", 0.6667, 0.1671, 0.5371], ["Ga", 0.8321, 0.5001, 0.5365], ["Ga", 0.0003, 0.8338, 0.5371], ["Ga", 0.0001, 0.3323, 0.5359], ["N", 0.0, 0.5, 0.5231], ["N", 0.1667, 0.8333, 0.5231], ["N", 0.0, 0.0, 0.5231], ["N", 0.1667, 0.3333, 0.5231], ["N", 0.3333, 0.6667, 0.5231], ["N", 0.3333, 0.1667, 0.5231], ["N", 0.5, 0.5, 0.5231], ["N", 0.6667, 0.8333, 0.5231], ["N", 0.5, 0.0, 0.5231], ["N", 0.6667, 0.3333, 0.5231], ["N", 0.8333, 0.6667, 0.5231], ["N", 0.8333, 0.1667, 0.5231], ["Ga", 0.0, 0.5, 0.4818], ["Ga", 0.1667, 0.8333, 0.4818], ["Ga", 0.0, 0.0, 0.4818], ["Ga", 0.1667, 0.3333, 0.4818], ["Ga", 0.3333, 0.6667, 0.4818], ["Ga", 0.3333, 0.1667, 0.4818], ["Ga", 0.5, 0.5, 0.4818], ["Ga", 0.6667, 0.8333, 0.4818], ["Ga", 0.5, 0.0, 0.4818], ["Ga", 0.6667, 0.3333, 0.4818], ["Ga", 0.8333, 0.6667, 0.4818], ["Ga", 0.8333, 0.1667, 0.4818], ["N", 0.1667, 0.6667, 0.4683], ["N", 0.3333, 1.0, 0.4683], ["N", 0.1667, 0.1667, 0.4683], ["N", 0.3333, 0.5, 0.4683], ["N", 0.5, 0.8333, 0.4683], ["N", 0.5, 0.3333, 0.4683], ["N", 0.6667, 0.6667, 0.4683], ["N", 0.8333, 1.0, 0.4683], ["N", 0.6667, 0.1667, 0.4683], ["N", 0.8333, 0.5, 0.4683], ["N", 0.0, 0.8333, 0.4683], ["N", 1.0, 0.3333, 0.4683], ["Ga", 0.1667, 0.6667, 0.4271], ["Ga", 0.3333, 1.0, 0.4271], ["Ga", 0.1667, 0.1667, 0.4271], ["Ga", 0.3333, 0.5, 0.4271], ["Ga", 0.5, 0.8333, 0.4271], ["Ga", 0.5, 0.3333, 0.4271], ["Ga", 0.6667, 0.6667, 0.4271], ["Ga", 0.8333, 1.0, 0.4271], ["Ga", 0.6667, 0.1667, 0.4271], ["Ga", 0.8333, 0.5, 0.4271], ["Ga", 0.0, 0.8333, 0.4271], ["Ga", 1.0, 0.3333, 0.4271], ["N", 0.0, 0.5, 0.4136], ["N", 0.1667, 0.8333, 0.4136], ["N", 0.0, 0.0, 0.4136], ["N", 0.1667, 0.3333, 0.4136], ["N", 0.3333, 0.6667, 0.4136], ["N", 0.3333, 0.1667, 0.4136], ["N", 0.5, 0.5, 0.4136], ["N", 0.6667, 0.8333, 0.4136], ["N", 0.5, 0.0, 0.4136], ["N", 0.6667, 0.3333, 0.4136], ["N", 0.8333, 0.6667, 0.4136], ["N", 0.8333, 0.1667, 0.4136], ["Ga", 0.0, 0.5, 0.3724], ["Ga", 0.1667, 0.8333, 0.3724], ["Ga", 0.0, 0.0, 0.3724], ["Ga", 0.1667, 0.3333, 0.3724], ["Ga", 0.3333, 0.6667, 0.3724], ["Ga", 0.3333, 0.1667, 0.3724], ["Ga", 0.5, 0.5, 0.3724], ["Ga", 0.6667, 0.8333, 0.3724], ["Ga", 0.5, 0.0, 0.3724], ["Ga", 0.6667, 0.3333, 0.3724], ["Ga", 0.8333, 0.6667, 0.3724], ["Ga", 0.8333, 0.1667, 0.3724], ["N", 0.1667, 0.6667, 0.3589], ["N", 0.3333, 1.0, 0.3589], ["N", 0.1667, 0.1667, 0.3589], ["N", 0.3333, 0.5, 0.3589], ["N", 0.5, 0.8333, 0.3589], ["N", 0.5, 0.3333, 0.3589], ["N", 0.6667, 0.6667, 0.3589], ["N", 0.8333, 1.0, 0.3589], ["N", 0.6667, 0.1667, 0.3589], ["N", 0.8333, 0.5, 0.3589], ["N", 0.0, 0.8333, 0.3589], ["N", 1.0, 0.3333, 0.3589], ["H", 0.3333, 1.0, 0.3374], ["H", 0.1667, 0.1667, 0.3374], ["H", 0.3333, 0.5, 0.3374], ["H", 0.5, 0.8333, 0.3374], ["H", 0.6667, 0.6667, 0.3374], ["H", 0.6667, 0.1667, 0.3374], ["H", 0.8333, 0.5, 0.3374], ["H", 0.0, 0.8333, 0.3374], ["H", 1.0, 0.3333, 0.3374], ["Ga", 0.998, 0.5015, 0.9996], ["Ga", 0.1647, 0.8319, 0.9979], ["Ga", 0.9956, 0.9979, 0.9982], ["Ga", 0.1618, 0.3296, 0.0012], ["Ga", 0.3316, 0.6629, 0.0016], ["Ga", 0.3365, 0.1653, 0.9988], ["Ga", 0.5003, 0.4974, 0.0005], ["Ga", 0.6652, 0.8289, 0.0022], ["Ga", 0.4938, 0.9948, 0.9986], ["Ga", 0.6694, 0.3325, 0.9999], ["Ga", 0.8322, 0.6635, 0.9993], ["Ga", 0.8295, 0.1652, 0.0062], ["N", 0.1654, 0.667, 0.0134], ["N", 0.3283, 0.9964, 0.0129], ["N", 0.1661, 0.1634, 0.0123], ["N", 0.331, 0.4943, 0.014], ["N", 0.4982, 0.8309, 0.0141], ["N", 0.5007, 0.3299, 0.0135], ["N", 0.6677, 0.6625, 0.0142], ["N", 0.833, 0.9998, 0.0142], ["N", 0.6608, 0.1601, 0.0141], ["N", 0.834, 0.4996, 0.014], ["N", 0.9991, 0.8338, 0.0125], ["N", 0.9964, 0.3348, 0.0139], ["Ga", 0.1665, 0.6676, 0.0544], ["Ga", 0.332, 0.9992, 0.054], ["Ga", 0.167, 0.1656, 0.0539], ["Ga", 0.3337, 0.4995, 0.0549], ["Ga", 0.4996, 0.8337, 0.0547], ["Ga", 0.4998, 0.3325, 0.0544], ["Ga", 0.6673, 0.6654, 0.0549], ["Ga", 0.8339, 0.9989, 0.0555], ["Ga", 0.664, 0.1656, 0.0552], ["Ga", 0.8335, 0.5003, 0.0546], ["Ga", 0.0003, 0.8334, 0.0538], ["Ga", 0.0007, 0.3354, 0.0555], ["N", 0.0, 0.5, 0.0682], ["N", 0.1667, 0.8333, 0.0682], ["N", 0.0, 0.0, 0.0682], ["N", 0.1667, 0.3333, 0.0682], ["N", 0.3333, 0.6667, 0.0682], ["N", 0.3333, 0.1667, 0.0682], ["N", 0.5, 0.5, 0.0682], ["N", 0.6667, 0.8333, 0.0682], ["N", 0.5, 0.0, 0.0682], ["N", 0.6667, 0.3333, 0.0682], ["N", 0.8333, 0.6667, 0.0682], ["N", 0.8333, 0.1667, 0.0682], ["Ga", 0.0, 0.5, 0.1095], ["Ga", 0.1667, 0.8333, 0.1095], ["Ga", 0.0, 0.0, 0.1095], ["Ga", 0.1667, 0.3333, 0.1095], ["Ga", 0.3333, 0.6667, 0.1095], ["Ga", 0.3333, 0.1667, 0.1095], ["Ga", 0.5, 0.5, 0.1095], ["Ga", 0.6667, 0.8333, 0.1095], ["Ga", 0.5, 0.0, 0.1095], ["Ga", 0.6667, 0.3333, 0.1095], ["Ga", 0.8333, 0.6667, 0.1095], ["Ga", 0.8333, 0.1667, 0.1095], ["N", 0.1667, 0.6667, 0.123], ["N", 0.3333, 1.0, 0.123], ["N", 0.1667, 0.1667, 0.123], ["N", 0.3333, 0.5, 0.123], ["N", 0.5, 0.8333, 0.123], ["N", 0.5, 0.3333, 0.123], ["N", 0.6667, 0.6667, 0.123], ["N", 0.8333, 1.0, 0.123], ["N", 0.6667, 0.1667, 0.123], ["N", 0.8333, 0.5, 0.123], ["N", 0.0, 0.8333, 0.123], ["N", 1.0, 0.3333, 0.123], ["Ga", 0.1667, 0.6667, 0.1642], ["Ga", 0.3333, 1.0, 0.1642], ["Ga", 0.1667, 0.1667, 0.1642], ["Ga", 0.3333, 0.5, 0.1642], ["Ga", 0.5, 0.8333, 0.1642], ["Ga", 0.5, 0.3333, 0.1642], ["Ga", 0.6667, 0.6667, 0.1642], ["Ga", 0.8333, 1.0, 0.1642], ["Ga", 0.6667, 0.1667, 0.1642], ["Ga", 0.8333, 0.5, 0.1642], ["Ga", 0.0, 0.8333, 0.1642], ["Ga", 1.0, 0.3333, 0.1642], ["N", 0.0, 0.5, 0.1777], ["N", 0.1667, 0.8333, 0.1777], ["N", 0.0, 0.0, 0.1777], ["N", 0.1667, 0.3333, 0.1777], ["N", 0.3333, 0.6667, 0.1777], ["N", 0.3333, 0.1667, 0.1777], ["N", 0.5, 0.5, 0.1777], ["N", 0.6667, 0.8333, 0.1777], ["N", 0.5, 0.0, 0.1777], ["N", 0.6667, 0.3333, 0.1777], ["N", 0.8333, 0.6667, 0.1777], ["N", 0.8333, 0.1667, 0.1777], ["Ga", 0.0, 0.5, 0.2189], ["Ga", 0.1667, 0.8333, 0.2189], ["Ga", 0.0, 0.0, 0.2189], ["Ga", 0.1667, 0.3333, 0.2189], ["Ga", 0.3333, 0.6667, 0.2189], ["Ga", 0.3333, 0.1667, 0.2189], ["Ga", 0.5, 0.5, 0.2189], ["Ga", 0.6667, 0.8333, 0.2189], ["Ga", 0.5, 0.0, 0.2189], ["Ga", 0.6667, 0.3333, 0.2189], ["Ga", 0.8333, 0.6667, 0.2189], ["Ga", 0.8333, 0.1667, 0.2189], ["N", 0.1667, 0.6667, 0.2324], ["N", 0.3333, 1.0, 0.2324], ["N", 0.1667, 0.1667, 0.2324], ["N", 0.3333, 0.5, 0.2324], ["N", 0.5, 0.8333, 0.2324], ["N", 0.5, 0.3333, 0.2324], ["N", 0.6667, 0.6667, 0.2324], ["N", 0.8333, 1.0, 0.2324], ["N", 0.6667, 0.1667, 0.2324], ["N", 0.8333, 0.5, 0.2324], ["N", 0.0, 0.8333, 0.2324], ["N", 1.0, 0.3333, 0.2324], ["H", 0.3333, 1.0, 0.2539], ["H", 0.1667, 0.1667, 0.2539], ["H", 0.3333, 0.5, 0.2539], ["H", 0.5, 0.8333, 0.2539], ["H", 0.6667, 0.6667, 0.2539], ["H", 0.6667, 0.1667, 0.2539], ["H", 0.8333, 0.5, 0.2539], ["H", 0.0, 0.8333, 0.2539], ["H", 1.0, 0.3333, 0.2539], ["In", 0.6904, 0.5141, 0.762], ["O", 0.4157, 0.8635, 0.7468], ["In", 0.4768, 0.6377, 0.8765], ["O", 0.6986, 0.1347, 0.8615], ["O", 0.6133, 0.8636, 0.7791], ["O", 0.9705, 0.6204, 0.6672], ["In", 0.3667, 0.9303, 0.7081], ["In", 0.9705, 0.522, 0.7651], ["O", 0.2171, 0.9198, 0.7385], ["O", 0.1375, 0.8079, 0.9574], ["O", 0.8619, 0.6611, 0.961], ["O", 0.3625, 0.1766, 0.6325], ["O", 0.3037, 0.4569, 0.8632], ["O", 0.1162, 0.3111, 0.9633], ["O", 0.1063, 0.7002, 0.791], ["In", 0.5511, 0.9904, 0.8898], ["O", 0.5063, 0.4681, 0.7402], ["O", 0.4677, 0.1227, 0.7801], ["In", 0.7681, 0.8283, 0.7023], ["O", 0.4038, 0.1294, 0.6946], ["O", 0.1399, 0.5029, 0.8988], ["In", 0.9956, 0.8196, 0.6506], ["O", 0.5258, 0.2007, 0.8332], ["O", 0.3475, 0.6828, 0.6295], ["O", 0.5023, 0.8231, 0.8631], ["O", 0.7693, 0.2328, 0.8147], ["O", 0.5902, 0.7875, 0.7275], ["In", 0.6376, 0.5736, 0.6568], ["Si", 0.6893, 0.2574, 0.8436], ["In", 0.6877, 0.2125, 0.7745], ["O", 0.4755, 0.1133, 0.9065], ["In", 0.1228, 0.2969, 0.7589], ["O", 0.5657, 0.0023, 0.6878], ["O", 0.3423, 0.1637, 0.9591], ["Si", 0.9941, 0.6585, 0.947], ["In", 0.0671, 0.9692, 0.733], ["O", 0.1616, 0.8256, 0.6306], ["O", 0.7339, 0.2862, 0.6828], ["In", 0.8102, 0.8849, 0.9328], ["O", 0.4867, 0.4912, 0.6276], ["O", 0.7054, 0.3209, 0.9635], ["O", 0.9669, 0.993, 0.632], ["In", 0.5434, 0.5367, 0.8192], ["Si", 0.8387, 0.0206, 0.6428], ["O", 0.522, 0.6474, 0.9188], ["O", 0.5056, 0.0041, 0.6311], ["O", 0.8737, 0.9389, 0.7415], ["O", 0.677, 0.9565, 0.9171], ["O", 0.6933, 0.8859, 0.6303], ["O", 0.0486, 0.5521, 0.7239], ["O", 0.3136, 0.7583, 0.6836], ["In", 0.2839, 0.9571, 0.924], ["O", 0.979, 0.6405, 0.9131], ["O", 0.0457, 0.0482, 0.8445], ["O", 0.0248, 0.5, 0.6242], ["O", 0.8467, 0.1629, 0.6307], ["In", 0.3124, 0.3239, 0.6475], ["O", 0.465, 0.9764, 0.9609], ["In", 0.7697, 0.1475, 0.7042], ["O", 0.0528, 0.1606, 0.7957], ["In", 0.1879, 0.4909, 0.9397], ["In", 0.1478, 0.6921, 0.883], ["O", 0.9835, 0.864, 0.6938], ["O", 0.9518, 0.7076, 0.8558], ["Si", 0.152, 0.4397, 0.8678], ["O", 0.5183, 0.4845, 0.963], ["O", 0.0146, 0.9062, 0.7964], ["In", 0.0367, 0.9141, 0.8772], ["O", 0.5702, 0.7099, 0.6758], ["Si", 0.5736, 0.8932, 0.7487], ["O", 0.6216, 0.5954, 0.8583], ["O", 0.6633, 0.8163, 0.9646], ["O", 0.238, 0.4682, 0.7232], ["O", 0.3366, 0.6473, 0.9634], ["O", 0.8102, 0.6843, 0.6299], ["O", 0.1068, 0.449, 0.7809], ["O", 0.0727, 0.4383, 0.6768], ["O", 0.9767, 0.2821, 0.7245], ["O", 0.1482, 0.3135, 0.6293], ["O", 0.7245, 0.67, 0.795], ["In", 0.2336, 0.6179, 0.8088], ["O", 0.0222, 0.5336, 0.9601], ["In", 0.4482, 0.5821, 0.7103], ["Si", 0.4867, 0.4936, 0.9304], ["O", 0.2028, 0.1853, 0.7388], ["In", 0.5015, 0.8398, 0.656], ["In", 0.55, 0.2618, 0.9366], ["O", 0.816, 0.487, 0.7953], ["In", 0.3998, 0.2784, 0.7192], ["O", 0.7475, 0.3644, 0.7454], ["In", 0.1751, 0.1838, 0.9408], ["In", 0.886, 0.1408, 0.8382], ["In", 0.1691, 0.6462, 0.6523], ["In", 0.7735, 0.5801, 0.8833], ["O", 0.83, 0.0182, 0.6776], ["O", 0.6801, 0.3453, 0.6314], ["O", 0.9813, 0.0142, 0.9598], ["O", 0.7519, 0.4034, 0.8593], ["In", 0.875, 0.3887, 0.6521], ["O", 0.8431, 0.7964, 0.8982], ["O", 0.8944, 0.669, 0.7482], ["Si", 0.0994, 0.0603, 0.8125], ["O", 0.5873, 0.4462, 0.9132], ["O", 0.2141, 0.8956, 0.8791], ["O", 0.4878, 0.3601, 0.7964], ["Si", 0.0867, 0.4387, 0.7103], ["In", 0.9249, 0.6842, 0.8133], ["In", 0.8133, 0.8823, 0.7837], ["O", 0.3488, 0.807, 0.9113], ["O", 0.1415, 0.5614, 0.8486], ["In", 0.5345, 0.1681, 0.6573], ["O", 0.7696, 0.9473, 0.8228], ["O", 0.4285, 0.632, 0.8142], ["In", 0.4982, 0.8213, 0.9424], ["O", 0.727, 0.6171, 0.6964], ["O", 0.6836, 0.0635, 0.7443], ["O", 0.4213, 0.4067, 0.6842], ["O", 0.3182, 0.3931, 0.9245], ["O", 0.1464, 0.0378, 0.9124], ["In", 0.5498, 0.8551, 0.8213], ["Si", 0.4359, 0.2012, 0.8063], ["In", 0.9199, 0.6341, 0.7073], ["O", 0.2663, 0.1081, 0.8102], ["O", 0.0227, 0.2875, 0.8633], ["O", 0.3636, 0.844, 0.8109], ["In", 0.2872, 0.8967, 0.7772]]}, "definitions": "The barrier for holes is the channel's valence edge less the insulator's, and that for electrons is the insulator's conduction edge less the channel's. By our own rule, the glass's valence edge passes over one filled level for every 20 anions, which in oxides usually puts it 0.2 to 0.7 eV under the highest, and with nitrogen can put it further. Its conduction edge passes over up to as many empty levels that are spread over fewer than ten atoms.", "run_times": ["r²SCAN and HSE06 on the channel's crystal (4 atoms): 11 s on 16 vCPUs (Intel Xeon).", "melt, quench and vibrations of the glass with PET-MAD, 6 runs (117 atoms): 1,659 to 2,165 s each on 4 vCPUs (AMD EPYC).", "r²SCAN relaxation of the glass in the DFT code, 6 runs (117 atoms): 215 to 881 s each on 16 vCPUs (AMD EPYC, Intel Xeon).", "levels of the glass in the DFT code, once with HSE06 and twice with dielectric-dependent PBE0, 6 runs (117 atoms): 331 to 595 s each on 16 vCPUs (AMD EPYC, Intel Xeon).", "melt and quench of the insulator on the channel with PET-MAD, 10 runs (294 atoms): 687 to 1,777 s each on 16 vCPUs (AMD EPYC, Intel Xeon).", "r²SCAN relaxation of the stack in the DFT code, 10 runs (384 atoms): 381 to 871 s each on 16 vCPUs (AMD EPYC, Intel Xeon)."]}